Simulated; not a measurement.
{"formula": "Ra2BiAmO6", "space_group": "C2/m", "property": "relaxed structure and formation energy", "method": {"name": "r²SCAN", "program": "dft", "known_error": "On compounds of Pa to Cm in our tests, with or without rVV10, it missed over 50 measured formation enthalpies by 0.07 to 0.08 eV per atom and 147 volumes by 2.2% on average."}, "notes": ["DFT took every step of the relaxation. No distortion of lower symmetry was looked for, except any that an order of spins or orbitals brings, so the crystal may be unstable against one.", "The values with spin–orbit coupling rest on a further run, with no atom moved and the spins started along c. All the others leave it out. With Pa to Cm we haven't tested the coupling's effect on the formation energy against measurement, and it can differ much between functionals and between programs.", "The hull is built from a list of measured and predicted phases of these elements, in the same method. Most of those were relaxed by a learned potential and then loosely by DFT, which in a few left the potential's cell as it was.", "In our tests the cohesive energies of Th to Cm missed by up to 1 eV per atom.", "Without spin–orbit coupling, which lowers free atoms of Tl, Pb, Bi and Po, the cohesive energy is too high.", "The density takes Am's mass number as 243.", "A label such as O1 counts that element's sites, in the structure's order.", "Nearly all the compounds of Am and Ra from which the hull is built are copies of like elements' compounds, so a missing competing phase is likelier than usual.", "A partly filled 5f shell has several states in r²SCAN, and a calculation can end in one that is up to 0.1 eV per atom above the lowest, with another gap and another ranking of the magnetic orders. In our tests against measurement, r²SCAN bound trivalent americium too weakly, by about 0.8 eV for each Am atom, and tetravalent by 0.4. So it can make americium divalent where it really isn't.", "The moments on americium are the spins alone, without the orbital moment. In trivalent americium, the usual kind, the orbital moment cancels the spin, so americium may really have no moment.", "Radium and americium have no stable isotopes, so this crystal is radioactive.", "Its gap is called direct or indirect in the zone of the magnetic cell, which is twice as large as the crystal's primitive cell and folds its bands. r²SCAN puts the filled 5f levels of americium too high and the empty ones too low, so the real gap may be much wider than r²SCAN's, as it was by 1.5 to 2 eV in our tests of three dioxides.", "r²SCAN can choose the wrong magnetic order, or give one to a crystal that really has none."], "caution": "Some of these results are doubtful; see the notes after them.", "structure": {"cell": {"a": 10.837, "b": 6.245, "c": 6.279, "beta": 125.47}, "sites": [["Ra", "4i", 0.2498, 0, 0.752], ["Bi", "2a", 0, 0, 0], ["Am", "2d", 0, 0.5, 0.5], ["O", "4i", 0.2582, 0, 0.3024], ["O", "8j", 0.024, 0.2573, 0.7654]], "relaxed_in": "r²SCAN", "before_relaxation": {"source": "a guess, made by putting other elements into another crystal's structure, with its cell estimated from like compounds, by learned potentials and a fit to DFT's volumes", "space_group": "C2/m", "cell": {"a": 10.821, "b": 6.264, "c": 6.306, "beta": 125.17}, "sites": [["Ra", "4i", 0.2517, 0, 0.7602], ["Bi", "2a", 0, 0, 0], ["Am", "2d", 0, 0.5, 0.5], ["O", "4i", 0.2382, 0, 0.3106], ["O", "8j", 0.0404, 0.2411, 0.8025]]}}, "values": {"formation_energy_eV_per_atom": -2.495, "energy_above_hull_meV_per_atom": 0, "cohesive_energy_eV_per_atom": 4.95, "band_gap_eV": 0.93, "gap_is_direct": false, "least_direct_gap_eV": 0.99, "density_g_per_cm3": 9.6, "volume_Å3_per_atom": 17.31, "magnetic_order": "antiferromagnetic", "kind_of_order_is_decided_in_this_method": true, "net_moment_μB_per_formula_unit": 0.0, "formation_energy_with_spin_orbit_eV_per_atom": -2.497, "band_gap_with_spin_orbit_eV": 0.91, "dimensions_of_bonding": 3, "is_polar": false, "nearest_neighbours_Å": {"Am–O": 2.15, "Bi–O": 2.29, "Ra–O": 2.88}, "neighbours": {"Ra": "12 O at 2.88 to 3.40 Å [RaO₁₂ cuboctahedron]", "Bi": "6 O (4 at 2.29 and 2 at 2.30 Å) [BiO₆ octahedron]", "Am": "6 O at 2.15 Å [AmO₆ octahedron]", "O1": "1 Am at 2.15 Å, 1 Bi at 2.30 Å and 4 Ra (1 at 2.88, 2 at 3.14 and 1 at 3.40 Å)", "O2": "1 Am at 2.15 Å, 1 Bi at 2.29 Å and 4 Ra at 2.97 to 3.29 Å"}, "shortest_distances_of_other_pairs_Å": {"Ra–Am": 3.82, "Ra–Bi": 3.82}, "lowest_mixture_of_other_formulas": [{"formula": "RaAmO3", "space_group": "R-3c", "share_of_atoms": 0.5, "formation_energy_eV_per_atom": -3.024, "structure_is_by_analogy": true}, {"formula": "RaBiO3", "space_group": "C2/m", "share_of_atoms": 0.5, "formation_energy_eV_per_atom": -1.941, "structure_is_by_analogy": true}], "energy_above_that_mixture_meV_per_atom": -12}, "notes_on_the_results": {"notes": ["One compound that might be among its lowest competing phases, Ra₁₀Bi₉AmO₃₀ (structure by analogy, space group P-1, with 50 atoms in its primitive cell), went uncalculated, so the energy above the hull may be too low.", "Through its 12 O, Ra shares faces with 6 Ra, 4 Bi and 4 Am, and corners with 12 Ra. Through its 6 O, Bi shares faces with 8 Ra, and corners with 6 Am. Through its 6 O, Am shares faces with 8 Ra, and corners with 6 Bi.", "The formation energy is relative to bcc Ra, rhombohedral Bi, distorted double hcp Am (antiferromagnetic in r²SCAN, unlike the real metal) and O₂ molecules.", "Another structure of this formula, one built by analogy with a form of Ba₂LuBiO₆, in space group R-3, is level with the crystal, and has nearly the same volume.", "Spin–orbit coupling changes the gap by at most a third, and on average narrows the direct gaps by under a third of the least one, so the bands are taken not to be inverted by it."]}, "run_times": {"relaxation_and_ground_state": ["r²SCAN single point, 6 runs (10 atoms, spin-polarised): from 57 s (120 k-points, light settings) to 2.9 min (60 k-points) on 4 vCPUs (Intel Xeon), summing to 8.0 min.", "r²SCAN single point, 7 runs (spin-polarised): from 17 s (20 atoms, 60 k-points, light settings) to 50 s (20 atoms, 64 k-points, light settings) on 16 vCPUs, summing to 3.7 min.", "r²SCAN relaxation, 3 runs (spin-polarised): from 25 s (20 atoms, 64 k-points, 2 steps) to 3.7 min (10 atoms, 6×6×6 k-mesh, 13 steps) on 16 vCPUs, summing to 5.8 min.", "r²SCAN single point with band energies, 3 runs (20 atoms, spin-polarised): from 26 s (32 k-points, bands at 9 k-points) to 2.5 min (108 k-points, bands at 142 k-points) on 16 vCPUs (Intel Xeon), summing to 4.7 min.", "r²SCAN+SOC single point with band energies, 2 runs (20 atoms, 32 k-points): 4.3 min (bands at 9 k-points) and 36 min (with a search for the band edges over many further k-points) on 16 vCPUs (Intel Xeon).", "Together these used 15 vCPU-hours."]}}